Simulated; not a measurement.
{"subject": "A step of wet etching: the Hf–O bond of Hf(OH)₃–OSi(OH)₃, attacked in water by H₃PO₄, with 3 further water molecules", "context": "The cluster is a free molecule that stands for one site of a silicate of Hf, with no lattice to hold it. A metal starts with at most four neighbours here, fewer than it has in many solids, and so may react far more easily than its film. Its levels include its uptake of water, which is taken to be fast, so they aren't like for like with a nonmetal's. It can take up only the case's own few waters, which it shares with any second metal, so it may still have too few. The etchant is met in hot phosphoric acid. Clusters and etchants are crossed systematically, so this needn't be a workable etch, and one step's rate isn't a film's etch rate.", "cluster_smiles": "O[Si](O)(O)[O:2][Hf:1]([OH])([OH])[OH]", "etchant_smiles": "[OH:3]P(O)(O)=O", "numbered_atoms": "1 is the centre, 2 leaves it, and 3 or an atom like it attacks. Protons on N, O, S and halogens are free to move, so the names are of the starting forms.", "total_charge": 0, "method": {"search": "A learned potential (OrbMol-v2), with a correction for the solvent that we fitted to DFT, searched at random for the complexes, intermediates and saddles, with protons passing directly or by way of the other molecules. It kept only paths on which the named etchant breaks the named bond, though a water may bind the centre too, and which leave the cluster's other bonds whole. So an attack by another of the molecules, on another bond or on a capping group may be faster. It also left out structures with a further bridge to a metal, which can be much lower. Most of that search ran on a quicker network that we taught to copy the potential, which then refined the lowest. A second search tried more of the waters on each metal, and other ways of sharing them and their protons, at the minima and saddles of the likelier paths, and a third did so again at those that then seemed to decide the barrier. DFT converged those that seemed clearly lower, and ωB97M-V chose among them. B3LYP-D4 binds each of a metal's ligands about 10 kJ/mol more weakly than ωB97M-V. That, and its liking for H₃O⁺, were then allowed for in choosing those forms, the paths and the side wells. All structures are closed shells, so no path by way of radicals, or of the solid's own electrons and holes, was searched.", "structures_and_vibrations": "B3LYP-D4 in PySCF, in a C-PCM continuum of water with SMD's radii (but at least 2 Å for metals), then converged the lowest candidates, followed each saddle downhill to both its ends by relaxations in short steps, and gave the vibrations, by differences of its forces. Its basis is def2-SVP on H to F, and def2-TZVP on heavier atoms without the main groups' f functions, with diffuse functions on N, chalcogens and halogens. Every structure, vibration and energy here is from DFT or beyond. ", "energies": "Final energies are single points by PySCF, in the def2-TZVPD basis with density fitting, in SMD's continuum of water at 25 °C, with SMD18's radii for Br and I and at least 2 Å for each metal. Elements past Kr have def2's scalar-relativistic core potentials, and there is no other relativity, no spin–orbit coupling and no counterpoise correction. The second continuum is C-PCM, with 1.2 times the van der Waals radii (1.32 Å for H, and at least 2.4 Å for metals) and no surface tensions. The values in a vacuum are on the same structures. There most ions with two or more negative charges don't bind their last electrons, which only the basis holds in. CCSD(T) is a composite estimate of its basis limit in a vacuum, with ωB97M-V's solvation energy added: Hartree–Fock in quadruple zeta, MP2's correlation extrapolated from triple and quadruple zeta (both by PySCF), and Psi4's DLPNO-CCSD(T) less its local MP2 in triple zeta, with its normal cut-offs, but for a tight one on pairs and looser ones on triples. The bases are jun-cc-pV(n+d)Z for H, B to F and Al to Cl, cc-pwCVnZ for the d block, and aug-cc-pwCVnZ less its highest diffuse shell for the heavier p block, with core potentials from Cu on. The d block's outer cores and the heavier p block's d shells are correlated, and other cores are frozen. On 14 small reactions of ours, the local approximation was 0.014 eV (0.6% of their mean size) from canonical CCSD(T) on average, and at most 0.04 eV (3%), and bound every complex a little too weakly.", "charges_and_bond_orders": "Charges, Wiberg's bond orders (both in intrinsic atomic orbitals) and frontier levels are ωB97M-V's in SMD. Atoms are numbered by their lines in that point's own structure, and angles are in degrees.", "free_energies": "A free energy adds to each method's energy the zero-point and thermal terms of a rigid rotor and harmonic oscillator, with Grimme's free-rotor entropy for soft modes, at 1 mol/L. Each state is the lowest arrangement that was found for it, with no symmetry number or entropy of conformers, so values are for one bond. Changes of conformer and of hydrogen bonds, the moves of protons away from an intermediate's centre or within the reactants' and products' complexes, and a metal's uptake of water are all taken to be fast.", "barriers_and_rates": "The barrier is the largest rise in free energy along the path, from the separate reactants, their complex, or any intermediate that is reached before that rise's top. B3LYP-D4, with estimated thermal terms, judges which minima off the path are so reached. But where such a minimum seemed deep enough to raise the barrier, and its way in lay within about 30 kJ/mol of that top, ωB97M-V at 25 °C settles it for all methods. Every method's barrier is along the path that is lowest by ωB97M-V, which needn't be its own lowest. Rates are Eyring's, with no tunnelling or recrossing. The continuum is that of pure water at 25 °C at every temperature, which is a rough stand-in for a hot or concentrated bath, and its own entropy is counted in the energy. Bringing molecules together costs a gas's entropy here, so a barrier from the separate reactants probably grows too fast with temperature, by roughly 15 kJ/mol in 100 K, and these rates give no reliable activation energy."}, "known_errors": "These calculations missed their check against measurements, in every method. On 31 measured rates of molecules in water, ωB97M-V's barriers are 13 kJ/mol (17%) off on average, which is over a hundredfold in rate. It orders 49 of 53 clearly different pairs of molecules' rates rightly, but its differences are about as far off as the measured ones are large. Against 19 etch rates of Si, Ge and their compounds, each taken as one site's barrier, it's 27 kJ/mol (30%) off, and orders only 16 of 21 clear pairs rightly, so it doesn't predict selectivities. Its 22 activation energies are 30 kJ/mol (51%) too low on average. No molecule tested an oxidation, fluoride's attack on Si, or any bond of Si or Ge but Si–O, and nothing tested HfO₂, ZrO₂, a low-k film or any III–V compound but AlN. For metals, ωB97M-V's barriers are 15 kJ/mol (29%) too low on average for eight exchanges on dissolved Al and Ga. Against nine etch rates of metals' oxides they are 44 (54%) too low, and order only 8 of 14 clear pairs rightly. In our own tests, three new searches in place of the one, with an earlier and less thorough way of following them up, moved 102 barriers by 4 kJ/mol (6%) on average, 13 of them by over 10, and by at most 26. Converging and vibrating the structures again in a triple-zeta basis on every atom moved 21 smaller cases' barriers by 1.2 kJ/mol (1.4%) on average, and by at most 4. The forces leave out the grid's response. Adding it, on a finer grid, moved 34 structures' free energies by 0.3 kJ/mol on average (0.4% of a typical barrier), and by at most 3.", "separate_reactants": {"about": "The zero of every level is the cluster alone at 1 mol/L, and the etchant together with its waters at 1 mol/L, each in the continuum. Its metal has taken up no more water there, so the other levels include any that it then binds.", "cluster": {"centre": "Hf6", "centre's_charge": 1.9, "centre's_neighbours": [{"atoms": "Hf6–O5", "group": "O(Si), which leaves", "length_ang": 1.987, "bond_order": 0.79, "charge": -0.96, "hydrogen_bonds_accepted": 0}, {"atoms": "Hf6–O7", "group": "OH", "length_ang": 1.981, "bond_order": 0.89, "charge": -0.86, "hydrogen_bonds_accepted": 0, "angle_from_the_leaving_atom": 112}, {"atoms": "Hf6–O8", "group": "OH", "length_ang": 1.987, "bond_order": 0.88, "charge": -0.87, "hydrogen_bonds_accepted": 0, "angle_from_the_leaving_atom": 111}, {"atoms": "Hf6–O9", "group": "OH", "length_ang": 1.983, "bond_order": 0.88, "charge": -0.87, "hydrogen_bonds_accepted": 0, "angle_from_the_leaving_atom": 107}], "highest_filled_eV": -11.06, "lowest_empty_eV": 0.476, "imaginary_modes_counted_as_real_per_cm": ["8i"]}, "etchant_with_its_waters": {"molecules": "H₃PO₄ + 3 H₂O", "highest_filled_eV": -11.023, "imaginary_modes_counted_as_real_per_cm": ["14i"]}}, "mechanism": "binding first: the metal takes a new group, beside its waters or in place of one, and the bond breaks afterwards", "lowest_path_found": [{"point": "the reactants' complex", "molecules": "HfSiH₁₁O₉⁺ + H₂PO₄⁻ + H₂O", "free_energy_at_25_C_kJ_per_mol": {"ωB97M-V": -68.9, "PBE0-D3(BJ)": -59.4, "r²SCAN-D4": -70.9, "LC-ωPBE-D3(BJ)": -67.1, "ωB97M-V in C-PCM": -87.0}, "energy_without_thermal_terms_by_ωB97M-V_kJ_per_mol": -164.5, "centre": "Hf6", "centre's_charge": 1.71, "centre's_neighbours": [{"atoms": "Hf6–O5", "group": "O(Si), which leaves", "length_ang": 2.024, "bond_order": 0.74, "charge": -0.95, "hydrogen_bonds_accepted": 0}, {"atoms": "Hf6–O7", "group": "OH", "length_ang": 2.007, "bond_order": 0.85, "charge": -0.86, "hydrogen_bonds_accepted": 0, "angle_from_the_leaving_atom": 100}, {"atoms": "Hf6–O8", "group": "OH₂", "length_ang": 2.264, "bond_order": 0.34, "charge": -0.71, "hydrogen_bonds_accepted": 0, "angle_from_the_leaving_atom": 88}, {"atoms": "Hf6–O9", "group": "OH₂", "length_ang": 2.271, "bond_order": 0.35, "charge": -0.71, "hydrogen_bonds_accepted": 0, "angle_from_the_leaving_atom": 84}, {"atoms": "Hf6–O16", "group": "OH₂", "length_ang": 2.253, "bond_order": 0.37, "charge": -0.71, "hydrogen_bonds_accepted": 0, "angle_from_the_leaving_atom": 158}, {"atoms": "Hf6–O17", "group": "OH", "length_ang": 1.953, "bond_order": 0.99, "charge": -0.8, "hydrogen_bonds_accepted": 0, "angle_from_the_leaving_atom": 103}]}, {"point": "saddle 1", "what": "Between the two ends of its descents, Hf6–O13 forms.", "unstable_mode_per_cm": "112i", "that_mode_mostly_changes": ["Hf6–O13"], "free_energy_at_25_C_kJ_per_mol": {"ωB97M-V": -30.5, "PBE0-D3(BJ)": -21.9, "r²SCAN-D4": -37.3, "LC-ωPBE-D3(BJ)": -29.8, "ωB97M-V in C-PCM": -29.9}, "energy_without_thermal_terms_by_ωB97M-V_kJ_per_mol": -128.3, "centre": "Hf6", "centre's_charge": 1.79, "centre's_neighbours": [{"atoms": "Hf6–O5", "group": "O(Si), which leaves", "length_ang": 1.982, "bond_order": 0.84, "charge": -0.93, "hydrogen_bonds_accepted": 0}, {"atoms": "Hf6–O7", "group": "OH", "length_ang": 1.969, "bond_order": 0.96, "charge": -0.8, "hydrogen_bonds_accepted": 0, "angle_from_the_leaving_atom": 105}, {"atoms": "Hf6–O8", "group": "OH₂", "length_ang": 2.251, "bond_order": 0.37, "charge": -0.71, "hydrogen_bonds_accepted": 0, "angle_from_the_leaving_atom": 87}, {"atoms": "Hf6–O9", "group": "OH₂", "length_ang": 2.224, "bond_order": 0.4, "charge": -0.71, "hydrogen_bonds_accepted": 0, "angle_from_the_leaving_atom": 162}, {"atoms": "Hf6–O13", "group": "O(P)", "length_ang": 2.991, "bond_order": 0.1, "charge": -1.02, "hydrogen_bonds_accepted": 2, "angle_from_the_leaving_atom": 84}, {"atoms": "Hf6–O16", "group": "OH₂", "length_ang": 2.254, "bond_order": 0.38, "charge": -0.67, "hydrogen_bonds_accepted": 0, "angle_from_the_leaving_atom": 95}, {"atoms": "Hf6–O17", "group": "OH₂", "length_ang": 2.189, "bond_order": 0.45, "charge": -0.7, "hydrogen_bonds_accepted": 0, "angle_from_the_leaving_atom": 89}]}, {"point": "intermediate 1", "what": "an intermediate with the bond whole, and a new group other than water on the metal", "molecules": "HfSiH₁₁PO₁₂ + 2 H₂O", "free_energy_at_25_C_kJ_per_mol": {"ωB97M-V": -92.1, "PBE0-D3(BJ)": -82.2, "r²SCAN-D4": -92.1, "LC-ωPBE-D3(BJ)": -88.3, "ωB97M-V in C-PCM": -100.8}, "energy_without_thermal_terms_by_ωB97M-V_kJ_per_mol": -189.8, "centre": "Hf6", "centre's_charge": 1.76, "centre's_neighbours": [{"atoms": "Hf6–O5", "group": "O(Si), which leaves", "length_ang": 1.988, "bond_order": 0.84, "charge": -0.93, "hydrogen_bonds_accepted": 0}, {"atoms": "Hf6–O7", "group": "OH", "length_ang": 1.982, "bond_order": 0.92, "charge": -0.83, "hydrogen_bonds_accepted": 0, "angle_from_the_leaving_atom": 100}, {"atoms": "Hf6–O8", "group": "OH₂", "length_ang": 2.261, "bond_order": 0.35, "charge": -0.68, "hydrogen_bonds_accepted": 0, "angle_from_the_leaving_atom": 94}, {"atoms": "Hf6–O9", "group": "OH₂", "length_ang": 2.283, "bond_order": 0.34, "charge": -0.71, "hydrogen_bonds_accepted": 0, "angle_from_the_leaving_atom": 172}, {"atoms": "Hf6–O12", "group": "O(P)", "length_ang": 2.033, "bond_order": 0.71, "charge": -0.92, "hydrogen_bonds_accepted": 0, "angle_from_the_leaving_atom": 95}, {"atoms": "Hf6–O17", "group": "OH₂", "length_ang": 2.251, "bond_order": 0.37, "charge": -0.73, "hydrogen_bonds_accepted": 0, "angle_from_the_leaving_atom": 91}]}, {"point": "saddle 2", "what": "Between the two ends of its descents, H30 moves from O12 to O5.", "unstable_mode_per_cm": "756i", "that_mode_mostly_changes": ["O5–H30", "O12–H30"], "free_energy_at_25_C_kJ_per_mol": {"ωB97M-V": -67.4, "PBE0-D3(BJ)": -62.2, "r²SCAN-D4": -74.9, "LC-ωPBE-D3(BJ)": -69.1, "ωB97M-V in C-PCM": -87.9}, "energy_without_thermal_terms_by_ωB97M-V_kJ_per_mol": -152.5, "note": "By ωB97M-V, with the thermal terms, it lies under a neighbouring minimum, and so is no barrier from that side.", "centre": "Hf6", "centre's_charge": 1.74, "centre's_neighbours": [{"atoms": "Hf6–O5", "group": "O(Si), which leaves", "length_ang": 2.224, "bond_order": 0.4, "charge": -0.93, "hydrogen_bonds_accepted": 1}, {"atoms": "Hf6–O7", "group": "OH", "length_ang": 2.043, "bond_order": 0.73, "charge": -0.85, "hydrogen_bonds_accepted": 1, "angle_from_the_leaving_atom": 82}, {"atoms": "Hf6–O8", "group": "OH₂", "length_ang": 2.215, "bond_order": 0.41, "charge": -0.69, "hydrogen_bonds_accepted": 0, "angle_from_the_leaving_atom": 86}, {"atoms": "Hf6–O9", "group": "OH", "length_ang": 1.944, "bond_order": 1.02, "charge": -0.78, "hydrogen_bonds_accepted": 0, "angle_from_the_leaving_atom": 180}, {"atoms": "Hf6–O13", "group": "O(P)", "length_ang": 2.111, "bond_order": 0.57, "charge": -0.96, "hydrogen_bonds_accepted": 0, "angle_from_the_leaving_atom": 81}, {"atoms": "Hf6–O16", "group": "OH₂", "length_ang": 2.194, "bond_order": 0.43, "charge": -0.69, "hydrogen_bonds_accepted": 0, "angle_from_the_leaving_atom": 86}], "other_changing_bonds": [{"atoms": "O5–H30", "length_ang": 1.211, "bond_order": 0.4}, {"atoms": "O12–H30", "length_ang": 1.208, "bond_order": 0.42}]}, {"point": "intermediate 2", "what": "an intermediate with the bond whole, and a new group other than water on the metal", "molecules": "HfSiH₁₁PO₁₂ + 2 H₂O", "free_energy_at_25_C_kJ_per_mol": {"ωB97M-V": -61.6, "PBE0-D3(BJ)": -56.5, "r²SCAN-D4": -67.4, "LC-ωPBE-D3(BJ)": -62.8, "ωB97M-V in C-PCM": -79.6}, "energy_without_thermal_terms_by_ωB97M-V_kJ_per_mol": -156.3, "centre": "Hf6", "centre's_charge": 1.75, "centre's_neighbours": [{"atoms": "Hf6–O5", "group": "OH(Si), which leaves", "length_ang": 2.313, "bond_order": 0.31, "charge": -0.87, "hydrogen_bonds_accepted": 0}, {"atoms": "Hf6–O7", "group": "OH", "length_ang": 2.046, "bond_order": 0.72, "charge": -0.85, "hydrogen_bonds_accepted": 1, "angle_from_the_leaving_atom": 79}, {"atoms": "Hf6–O8", "group": "OH₂", "length_ang": 2.208, "bond_order": 0.42, "charge": -0.69, "hydrogen_bonds_accepted": 0, "angle_from_the_leaving_atom": 85}, {"atoms": "Hf6–O9", "group": "OH", "length_ang": 1.933, "bond_order": 1.05, "charge": -0.77, "hydrogen_bonds_accepted": 0, "angle_from_the_leaving_atom": 179}, {"atoms": "Hf6–O13", "group": "O(P)", "length_ang": 2.082, "bond_order": 0.63, "charge": -0.95, "hydrogen_bonds_accepted": 0, "angle_from_the_leaving_atom": 80}, {"atoms": "Hf6–O16", "group": "OH₂", "length_ang": 2.189, "bond_order": 0.44, "charge": -0.7, "hydrogen_bonds_accepted": 0, "angle_from_the_leaving_atom": 84}]}, {"point": "saddle 3", "what": "Between the two ends of its descents, Hf6–O5 breaks.", "unstable_mode_per_cm": "74i", "that_mode_mostly_changes": ["O5–Hf6"], "free_energy_at_25_C_kJ_per_mol": {"ωB97M-V": -34.3, "PBE0-D3(BJ)": -30.1, "r²SCAN-D4": -41.6, "LC-ωPBE-D3(BJ)": -32.9, "ωB97M-V in C-PCM": -58.3}, "energy_without_thermal_terms_by_ωB97M-V_kJ_per_mol": -129.8, "centre": "Hf6", "centre's_charge": 1.77, "centre's_neighbours": [{"atoms": "Hf6–O5", "group": "OH(Si), which leaves", "length_ang": 3.179, "bond_order": 0.07, "charge": -0.91, "hydrogen_bonds_accepted": 0}, {"atoms": "Hf6–O7", "group": "OH", "length_ang": 1.959, "bond_order": 0.96, "charge": -0.81, "hydrogen_bonds_accepted": 0, "angle_from_the_leaving_atom": 97}, {"atoms": "Hf6–O8", "group": "OH", "length_ang": 2.04, "bond_order": 0.72, "charge": -0.84, "hydrogen_bonds_accepted": 1, "angle_from_the_leaving_atom": 73}, {"atoms": "Hf6–O9", "group": "OH", "length_ang": 1.999, "bond_order": 0.84, "charge": -0.81, "hydrogen_bonds_accepted": 1, "angle_from_the_leaving_atom": 161}, {"atoms": "Hf6–O13", "group": "O(P)", "length_ang": 2.078, "bond_order": 0.57, "charge": -0.94, "hydrogen_bonds_accepted": 0, "angle_from_the_leaving_atom": 70}, {"atoms": "Hf6–O16", "group": "OH₂", "length_ang": 2.229, "bond_order": 0.39, "charge": -0.7, "hydrogen_bonds_accepted": 0, "angle_from_the_leaving_atom": 71}]}, {"point": "the products' complex", "molecules": "HfH₉PO₉ + SiH₄O₄ + H₂O", "free_energy_at_25_C_kJ_per_mol": {"ωB97M-V": -68.7, "PBE0-D3(BJ)": -60.2, "r²SCAN-D4": -72.6, "LC-ωPBE-D3(BJ)": -67.7, "ωB97M-V in C-PCM": -78.3}, "energy_without_thermal_terms_by_ωB97M-V_kJ_per_mol": -162.7, "centre": "Hf6", "centre's_charge": 1.75, "centre's_neighbours": [{"atoms": "Hf6–O5", "group": "OH(Si), which leaves", "length_ang": 4.026, "bond_order": 0, "charge": -0.92, "hydrogen_bonds_accepted": 0}, {"atoms": "Hf6–O7", "group": "OH", "length_ang": 1.977, "bond_order": 0.93, "charge": -0.82, "hydrogen_bonds_accepted": 0}, {"atoms": "Hf6–O8", "group": "OH", "length_ang": 1.988, "bond_order": 0.9, "charge": -0.84, "hydrogen_bonds_accepted": 0}, {"atoms": "Hf6–O9", "group": "OH₂", "length_ang": 2.21, "bond_order": 0.43, "charge": -0.7, "hydrogen_bonds_accepted": 0}, {"atoms": "Hf6–O13", "group": "O(P)", "length_ang": 2.102, "bond_order": 0.57, "charge": -0.95, "hydrogen_bonds_accepted": 1}, {"atoms": "Hf6–O16", "group": "OH₂", "length_ang": 2.269, "bond_order": 0.35, "charge": -0.71, "hydrogen_bonds_accepted": 0}, {"atoms": "Hf6–O17", "group": "OH₂", "length_ang": 2.219, "bond_order": 0.41, "charge": -0.69, "hydrogen_bonds_accepted": 0}]}], "barrier": {"at_25_C_kJ_per_mol": {"ωB97M-V": 62.2, "PBE0-D3(BJ)": 52.1, "r²SCAN-D4": 51.4}, "range_over_the_methods_kJ_per_mol": 10.8, "that_range_as_percent_of_ωB97M-V's_barrier": 17, "by_ωB97M-V_it_runs": "from intermediate 4, a side well that is reached more easily than that top, to saddle 3", "its_parts_by_ωB97M-V_kJ_per_mol": {"energy_in_a_vacuum": -67.0, "the_continuum": 135.0, "zero_point_energy": -8.5, "thermal_enthalpy": -3.4, "minus_T_times_entropy": 6.2}, "the_same_rise_by_the_structures'_B3LYP-D4_kJ_per_mol": 34.1}, "rates": [{"celsius": 25, "barrier_by_ωB97M-V_kJ_per_mol": 62.2, "log10_of_the_rate_per_second_with_1_mol_per_L_of_etchant": {"ωB97M-V": 1.9, "PBE0-D3(BJ)": 3.7, "r²SCAN-D4": 3.8, "LC-ωPBE-D3(BJ)": 2.8, "ωB97M-V in C-PCM": 2.8}}, {"celsius": 80, "barrier_by_ωB97M-V_kJ_per_mol": 63.3, "log10_of_the_rate_per_second_with_1_mol_per_L_of_etchant": {"ωB97M-V": 3.5, "PBE0-D3(BJ)": 5.0, "r²SCAN-D4": 5.1, "LC-ωPBE-D3(BJ)": 4.3, "ωB97M-V in C-PCM": 4.3}}, {"celsius": 160, "barrier_by_ωB97M-V_kJ_per_mol": 65.0, "log10_of_the_rate_per_second_with_1_mol_per_L_of_etchant": {"ωB97M-V": 5.1, "PBE0-D3(BJ)": 6.3, "r²SCAN-D4": 6.4, "LC-ωPBE-D3(BJ)": 5.7, "ωB97M-V in C-PCM": 5.7}}], "another_path": {"mechanism": "binding first: the metal takes a new group, beside its waters or in place of one, and the bond breaks afterwards", "points": ["the reactants' complex", {"point": "saddle 4", "what": "Between the two ends of its descents, Hf6–O13 forms.", "unstable_mode_per_cm": "86i", "that_mode_mostly_changes": ["Hf6–O13"], "free_energy_at_25_C_kJ_per_mol": {"ωB97M-V": -20.1, "PBE0-D3(BJ)": -20.6, "r²SCAN-D4": -29.2, "LC-ωPBE-D3(BJ)": -20.2, "ωB97M-V in C-PCM": -12.9}, "energy_without_thermal_terms_by_ωB97M-V_kJ_per_mol": -118.9, "centre": "Hf6", "centre's_charge": 1.84, "centre's_neighbours": [{"atoms": "Hf6–O5", "group": "O(Si), which leaves", "length_ang": 1.985, "bond_order": 0.84, "charge": -0.93, "hydrogen_bonds_accepted": 0}, {"atoms": "Hf6–O7", "group": "OH", "length_ang": 1.96, "bond_order": 0.97, "charge": -0.81, "hydrogen_bonds_accepted": 0, "angle_from_the_leaving_atom": 105}, {"atoms": "Hf6–O8", "group": "OH", "length_ang": 2.021, "bond_order": 0.77, "charge": -0.83, "hydrogen_bonds_accepted": 1, "angle_from_the_leaving_atom": 95}, {"atoms": "Hf6–O9", "group": "OH₂", "length_ang": 2.229, "bond_order": 0.39, "charge": -0.71, "hydrogen_bonds_accepted": 0, "angle_from_the_leaving_atom": 160}, {"atoms": "Hf6–O13", "group": "OH(P)", "length_ang": 3.194, "bond_order": 0.06, "charge": -0.85, "hydrogen_bonds_accepted": 1, "angle_from_the_leaving_atom": 79}, {"atoms": "Hf6–O17", "group": "OH₂", "length_ang": 2.206, "bond_order": 0.41, "charge": -0.71, "hydrogen_bonds_accepted": 0, "angle_from_the_leaving_atom": 86}]}, {"point": "intermediate 3", "what": "an intermediate with the bond whole, and a new group other than water on the metal", "molecules": "HfSiH₁₁PO₁₂ + 2 H₂O", "free_energy_at_25_C_kJ_per_mol": {"ωB97M-V": -54.3, "PBE0-D3(BJ)": -46.2, "r²SCAN-D4": -57.2, "LC-ωPBE-D3(BJ)": -53.2, "ωB97M-V in C-PCM": -73.8}, "energy_without_thermal_terms_by_ωB97M-V_kJ_per_mol": -148.9, "centre": "Hf6", "centre's_charge": 1.73, "centre's_neighbours": [{"atoms": "Hf6–O5", "group": "O(Si), which leaves", "length_ang": 2.018, "bond_order": 0.76, "charge": -0.95, "hydrogen_bonds_accepted": 0}, {"atoms": "Hf6–O7", "group": "OH", "length_ang": 1.933, "bond_order": 1.05, "charge": -0.77, "hydrogen_bonds_accepted": 0, "angle_from_the_leaving_atom": 102}, {"atoms": "Hf6–O8", "group": "OH", "length_ang": 2.028, "bond_order": 0.77, "charge": -0.84, "hydrogen_bonds_accepted": 1, "angle_from_the_leaving_atom": 100}, {"atoms": "Hf6–O9", "group": "OH₂", "length_ang": 2.24, "bond_order": 0.38, "charge": -0.71, "hydrogen_bonds_accepted": 0, "angle_from_the_leaving_atom": 159}, {"atoms": "Hf6–O13", "group": "OH(P)", "length_ang": 2.338, "bond_order": 0.29, "charge": -0.83, "hydrogen_bonds_accepted": 0, "angle_from_the_leaving_atom": 85}, {"atoms": "Hf6–O17", "group": "OH₂", "length_ang": 2.275, "bond_order": 0.35, "charge": -0.71, "hydrogen_bonds_accepted": 0, "angle_from_the_leaving_atom": 86}], "imaginary_modes_counted_as_real_per_cm": ["17i"]}, {"point": "saddle 5", "what": "Between the two ends of its descents, H25 moves from O13 to O16 and H29 moves from O16 to O8.", "unstable_mode_per_cm": "710i", "that_mode_mostly_changes": ["O13–H25", "O16–H25"], "free_energy_at_25_C_kJ_per_mol": {"ωB97M-V": -54.6, "PBE0-D3(BJ)": -50.5, "r²SCAN-D4": -64.0, "LC-ωPBE-D3(BJ)": -56.8, "ωB97M-V in C-PCM": -72.6}, "energy_without_thermal_terms_by_ωB97M-V_kJ_per_mol": -141.4, "note": "By ωB97M-V, with the thermal terms, it lies under a neighbouring minimum, and so is no barrier from that side.", "centre": "Hf6", "centre's_charge": 1.73, "centre's_neighbours": [{"atoms": "Hf6–O5", "group": "O(Si), which leaves", "length_ang": 2.021, "bond_order": 0.75, "charge": -0.95, "hydrogen_bonds_accepted": 0}, {"atoms": "Hf6–O7", "group": "OH", "length_ang": 1.94, "bond_order": 1.03, "charge": -0.78, "hydrogen_bonds_accepted": 0, "angle_from_the_leaving_atom": 102}, {"atoms": "Hf6–O8", "group": "OH", "length_ang": 2.05, "bond_order": 0.72, "charge": -0.84, "hydrogen_bonds_accepted": 1, "angle_from_the_leaving_atom": 99}, {"atoms": "Hf6–O9", "group": "OH₂", "length_ang": 2.234, "bond_order": 0.39, "charge": -0.71, "hydrogen_bonds_accepted": 0, "angle_from_the_leaving_atom": 162}, {"atoms": "Hf6–O13", "group": "O(P)", "length_ang": 2.264, "bond_order": 0.35, "charge": -0.89, "hydrogen_bonds_accepted": 1, "angle_from_the_leaving_atom": 86}, {"atoms": "Hf6–O17", "group": "OH₂", "length_ang": 2.275, "bond_order": 0.35, "charge": -0.71, "hydrogen_bonds_accepted": 0, "angle_from_the_leaving_atom": 85}], "other_changing_bonds": [{"atoms": "O8–H29", "length_ang": 1.611, "bond_order": 0.15}, {"atoms": "O13–H25", "length_ang": 1.213, "bond_order": 0.41}, {"atoms": "O16–H25", "length_ang": 1.208, "bond_order": 0.42}]}, "intermediate 1", "saddle 2", "intermediate 2", "saddle 3", "the products' complex"], "barrier_at_25_C_kJ_per_mol": {"ωB97M-V": 62.2, "PBE0-D3(BJ)": 52.1, "r²SCAN-D4": 51.4, "LC-ωPBE-D3(BJ)": 57.0, "ωB97M-V in C-PCM": 74.0}}, "other_minima": [{"point": "intermediate 4", "what": "an intermediate with the bond whole, and a new group other than water on the metal", "molecules": "HfSiH₁₁PO₁₂ + 2 H₂O", "free_energy_at_25_C_kJ_per_mol": {"ωB97M-V": -96.5, "PBE0-D3(BJ)": -78.2, "r²SCAN-D4": -93.0, "LC-ωPBE-D3(BJ)": -90.0, "ωB97M-V in C-PCM": -114.0}, "energy_without_thermal_terms_by_ωB97M-V_kJ_per_mol": -197.7, "centre": "Hf6", "centre's_charge": 1.7, "centre's_neighbours": [{"atoms": "Hf6–O5", "group": "O(Si), which leaves", "length_ang": 2.004, "bond_order": 0.79, "charge": -0.94, "hydrogen_bonds_accepted": 0}, {"atoms": "Hf6–O7", "group": "OH", "length_ang": 2.034, "bond_order": 0.81, "charge": -0.87, "hydrogen_bonds_accepted": 0, "angle_from_the_leaving_atom": 101}, {"atoms": "Hf6–O8", "group": "OH₂", "length_ang": 2.245, "bond_order": 0.37, "charge": -0.7, "hydrogen_bonds_accepted": 0, "angle_from_the_leaving_atom": 174}, {"atoms": "Hf6–O9", "group": "OH₂", "length_ang": 2.262, "bond_order": 0.38, "charge": -0.69, "hydrogen_bonds_accepted": 0, "angle_from_the_leaving_atom": 90}, {"atoms": "Hf6–O10", "group": "O(P)", "length_ang": 2.257, "bond_order": 0.41, "charge": -0.99, "hydrogen_bonds_accepted": 1, "angle_from_the_leaving_atom": 89}, {"atoms": "Hf6–O14", "group": "O(P)", "length_ang": 2.204, "bond_order": 0.47, "charge": -1.0, "hydrogen_bonds_accepted": 0, "angle_from_the_leaving_atom": 92}, {"atoms": "Hf6–O15", "group": "OH₂", "length_ang": 2.267, "bond_order": 0.37, "charge": -0.67, "hydrogen_bonds_accepted": 0, "angle_from_the_leaving_atom": 91}]}], "ways_into_side_wells": [{"from": "intermediate 1", "to": "intermediate 4", "point": "saddle 6", "what": "Between the two ends of its descents, Hf6–O10 forms.", "unstable_mode_per_cm": "102i", "that_mode_mostly_changes": ["Hf6–O10"], "free_energy_at_25_C_kJ_per_mol": {"ωB97M-V": -68.4, "PBE0-D3(BJ)": -57.4, "r²SCAN-D4": -70.7, "LC-ωPBE-D3(BJ)": -66.4, "ωB97M-V in C-PCM": -81.3}, "energy_without_thermal_terms_by_ωB97M-V_kJ_per_mol": -169.5, "centre": "Hf6", "centre's_charge": 1.76, "centre's_neighbours": [{"atoms": "Hf6–O5", "group": "O(Si), which leaves", "length_ang": 2.013, "bond_order": 0.77, "charge": -0.95, "hydrogen_bonds_accepted": 0}, {"atoms": "Hf6–O7", "group": "OH", "length_ang": 1.993, "bond_order": 0.9, "charge": -0.83, "hydrogen_bonds_accepted": 0, "angle_from_the_leaving_atom": 102}, {"atoms": "Hf6–O8", "group": "OH₂", "length_ang": 2.225, "bond_order": 0.41, "charge": -0.69, "hydrogen_bonds_accepted": 0, "angle_from_the_leaving_atom": 87}, {"atoms": "Hf6–O9", "group": "OH₂", "length_ang": 2.216, "bond_order": 0.41, "charge": -0.7, "hydrogen_bonds_accepted": 0, "angle_from_the_leaving_atom": 161}, {"atoms": "Hf6–O10", "group": "O(P)", "length_ang": 2.894, "bond_order": 0.11, "charge": -1.02, "hydrogen_bonds_accepted": 2, "angle_from_the_leaving_atom": 77}, {"atoms": "Hf6–O14", "group": "O(P)", "length_ang": 2.113, "bond_order": 0.56, "charge": -0.98, "hydrogen_bonds_accepted": 0, "angle_from_the_leaving_atom": 97}, {"atoms": "Hf6–O15", "group": "OH₂", "length_ang": 2.268, "bond_order": 0.37, "charge": -0.67, "hydrogen_bonds_accepted": 0, "angle_from_the_leaving_atom": 91}]}], "net_reaction": {"about": "That bond's reaction with the neutral reagent, between separate molecules in the continuum with no explicit water, each at 1 mol/L but for water, which is pure. Against eight measured equilibria, ωB97M-V's net reactions are 28 kJ/mol (109%) too favourable for the four in which HF replaces a borate's OH, and 6 (47%) off on average for the rest.", "smiles": "O=P(O)(O)O + O[Si](O)(O)[O][Hf]([OH])([OH])[OH] >> O=P(O)(O)[O][Hf]([OH])([OH])[OH] + O[Si](O)(O)O", "free_energy_at_25_C_kJ_per_mol": {"ωB97M-V": -10.0, "PBE0-D3(BJ)": -11.7, "r²SCAN-D4": -11.1, "LC-ωPBE-D3(BJ)": -11.5, "CCSD(T)": -9.7, "ωB97M-V in C-PCM": 4.0}, "energy_without_thermal_terms_by_ωB97M-V_kJ_per_mol": -18.9}, "starts_in_the_search": 10775, "series": ["M(OH)₃–OSi(OH)₃, in which what changes is the element M", "Hf(OH)₃–OSi(OH)₃ with each etchant"], "structures_ang": {"the separate cluster": ["O -0.300 -2.809 -0.740", "Si 0.590 -1.443 -0.924", "O 2.112 -1.805 -0.427", "O 0.526 -1.087 -2.529", "O 0.088 -0.215 -0.023", "Hf -0.553 1.296 1.098", "O 0.951 2.336 1.858", "O -1.568 0.622 2.669", "O -1.733 2.408 -0.042", "H -1.202 -2.825 -1.094", "H 2.586 -2.518 -0.880", "H 0.866 -0.228 -2.821", "H 1.786 2.543 1.414", "H -2.503 0.371 2.677", "H -1.649 3.352 -0.239"], "the reactants' complex": ["O -2.261 1.458 -1.095", "Si -1.242 0.922 -2.303", "O -0.080 2.069 -2.378", "O -2.016 0.874 -3.747", "O -0.711 -0.555 -1.986", "Hf 0.084 -1.967 -0.772", "O -1.436 -3.279 -0.730", "O -0.995 -0.981 0.957", "O 1.687 -0.401 -0.409", "O 0.819 3.431 2.253", "P 0.220 2.285 1.320", "O 0.067 1.071 2.200", "O 1.058 2.088 0.077", "O -1.199 2.880 0.915", "O 1.869 -0.934 2.716", "O 1.126 -2.817 1.035", "O 1.223 -2.981 -1.992", "H -2.934 0.846 -0.760", "H 0.409 2.207 -1.528", "H -2.399 1.695 -4.091", "H -2.243 -3.192 -0.205", "H -0.608 -0.190 1.441", "H 2.411 -0.637 0.190", "H 1.022 4.265 1.793", "H 1.274 -0.157 2.572", "H 1.892 -3.388 0.864", "H 1.798 -1.144 3.660", "H 1.467 0.563 -0.217", "H -1.934 -0.787 0.814", "H 1.414 -2.142 1.731", "H -1.647 2.378 0.176", "H 1.867 -3.478 -2.503"], "saddle 1": ["O 3.412 -2.706 -0.519", "Si 2.538 -1.323 -0.654", "O 2.381 -0.948 -2.246", "O 3.440 -0.208 0.132", "O 1.065 -1.471 0.010", "Hf -0.827 -1.081 0.453", "O -1.811 -2.681 -0.134", "O -0.062 0.263 2.089", "O -2.698 0.015 0.946", "O 2.450 2.171 -0.563", "P 1.011 2.136 -1.016", "O 0.753 1.232 -2.233", "O 0.015 1.767 0.096", "O 0.689 3.664 -1.464", "O -2.458 2.553 0.516", "O -0.811 -2.273 2.366", "O -1.120 -0.342 -1.587", "H 3.003 -3.537 -0.803", "H 1.810 -0.150 -2.396", "H 3.148 0.728 -0.058", "H -2.218 -3.416 0.345", "H -0.664 0.524 2.805", "H -2.702 1.027 0.837", "H -0.915 -3.238 2.341", "H 0.117 1.078 1.520", "H -3.514 -0.321 0.541", "H -1.489 2.410 0.320", "H -2.488 3.123 1.300", "H -0.179 -2.070 3.076", "H -0.210 3.780 -1.812", "H -1.283 -1.009 -2.272", "H -0.383 0.303 -1.934"], "intermediate 1": ["O -4.455 -0.354 0.141", "Si -2.875 -0.735 0.365", "O -2.715 -1.307 1.900", "O -2.588 -1.892 -0.754", "O -1.889 0.534 0.157", "Hf -0.182 1.379 -0.410", "O -0.869 2.651 -1.766", "O -0.314 3.050 1.107", "O 1.907 2.216 -0.798", "O 0.858 -2.118 -3.109", "P 0.954 -1.659 -1.562", "O 0.436 -0.184 -1.555", "O 0.022 -2.533 -0.740", "O 2.415 -1.735 -1.217", "O -0.027 -1.931 1.866", "O 3.358 0.260 0.236", "O 0.905 0.506 1.357", "H -4.858 0.301 0.730", "H -1.793 -1.579 2.114", "H -1.636 -2.177 -0.824", "H -0.463 3.373 -2.264", "H -1.000 3.731 1.007", "H 2.112 3.114 -0.494", "H -0.054 -2.188 -3.439", "H -0.244 2.852 2.056", "H 2.635 1.618 -0.470", "H 0.474 -2.533 2.437", "H 0.056 -2.280 0.934", "H 4.285 0.154 0.493", "H 3.102 -0.532 -0.323", "H 0.568 -0.396 1.632", "H 1.873 0.392 1.193"], "saddle 2": ["O -0.002 -3.649 0.185", "Si 0.860 -2.268 0.396", "O 1.439 -2.316 1.919", "O 2.023 -2.257 -0.752", "O -0.065 -0.919 0.255", "Hf -0.147 1.042 1.303", "O 0.362 -0.111 2.911", "O 2.001 1.226 0.799", "O -0.221 2.760 2.209", "O 0.639 1.301 -2.929", "P -0.585 1.102 -2.087", "O -1.013 -0.378 -1.896", "O -0.448 1.717 -0.674", "O -1.871 1.753 -2.784", "O 2.703 0.285 -1.544", "O -2.310 0.694 1.424", "O -3.446 -0.544 -0.558", "H -0.207 -3.923 -0.722", "H 1.124 -1.543 2.470", "H 2.338 -1.376 -1.072", "H 0.592 0.286 3.762", "H 2.337 0.902 -0.096", "H -0.233 3.606 2.664", "H -2.712 0.454 2.274", "H -2.676 -0.580 -1.171", "H -1.712 2.632 -3.167", "H 2.018 0.672 -2.158", "H 2.651 0.957 1.467", "H -2.791 0.178 0.691", "H -0.553 -0.739 -0.839", "H -3.665 -1.469 -0.365", "H 3.571 0.505 -1.914"], "intermediate 2": ["O 0.061 -3.701 0.221", "Si 0.899 -2.310 0.403", "O 1.458 -2.268 1.924", "O 2.037 -2.265 -0.758", "O -0.081 -0.971 0.254", "Hf -0.166 1.093 1.295", "O 0.331 -0.104 2.878", "O 1.980 1.206 0.788", "O -0.227 2.803 2.195", "O 0.635 1.274 -2.913", "P -0.628 1.082 -2.115", "O -1.131 -0.353 -1.997", "O -0.482 1.673 -0.679", "O -1.844 1.878 -2.810", "O 2.667 0.263 -1.546", "O -2.313 0.687 1.432", "O -3.424 -0.509 -0.567", "H -0.089 -4.040 -0.674", "H 1.112 -1.488 2.453", "H 2.338 -1.377 -1.082", "H 0.572 0.283 3.731", "H 2.314 0.885 -0.110", "H -0.236 3.652 2.644", "H -2.684 0.384 2.276", "H -2.644 -0.526 -1.183", "H -1.623 2.788 -3.068", "H 1.964 0.649 -2.150", "H 2.624 0.921 1.456", "H -2.790 0.186 0.679", "H -0.524 -0.847 -0.663", "H -3.633 -1.438 -0.386", "H 3.528 0.489 -1.928"], "saddle 3": ["O 2.919 -2.630 1.835", "Si 2.185 -1.583 0.817", "O 3.324 -0.807 -0.061", "O 1.160 -2.354 -0.209", "O 1.324 -0.546 1.750", "Hf -1.673 -0.004 0.841", "O -2.504 -0.206 2.604", "O -1.312 -1.983 0.503", "O -3.237 0.480 -0.307", "O 1.927 1.073 -1.566", "P 0.574 0.516 -1.900", "O 0.689 -0.963 -2.474", "O -0.372 0.480 -0.705", "O -0.106 1.323 -3.057", "O 1.747 2.074 0.984", "O -0.795 1.885 1.632", "O -2.686 1.195 -2.892", "H 3.270 -3.461 1.480", "H 2.984 -0.113 -0.675", "H 0.185 -2.322 0.064", "H -2.700 -0.157 3.544", "H -1.644 -2.641 1.130", "H -4.155 0.461 -0.002", "H -0.902 2.067 2.579", "H 0.920 -1.614 -1.754", "H -1.129 1.266 -3.042", "H 2.386 2.749 1.257", "H 1.905 1.883 0.026", "H 0.156 2.092 1.392", "H 1.545 0.408 1.644", "H -3.062 0.512 -3.469", "H -2.925 0.920 -1.968"], "the products' complex": ["O 1.695 -0.529 1.691", "Si 2.436 -1.475 0.556", "O 3.310 -0.560 -0.466", "O 3.514 -2.495 1.233", "O 1.275 -2.370 -0.178", "Hf -2.054 -0.138 0.208", "O -3.663 0.451 1.194", "O -2.655 -1.962 -0.308", "O -2.782 0.991 -1.546", "O 1.676 1.217 -1.638", "P 0.374 0.622 -2.141", "O 0.722 -0.473 -3.274", "O -0.329 -0.175 -0.993", "O -0.606 1.573 -2.783", "O 1.494 2.024 0.893", "O -1.135 1.785 0.988", "O -0.913 -0.944 1.933", "H 1.726 0.453 1.537", "H 2.797 0.130 -0.968", "H 3.202 -3.204 1.813", "H -4.154 1.238 1.457", "H -3.449 -2.436 -0.027", "H -3.412 1.716 -1.413", "H -1.507 2.188 1.788", "H 1.430 -1.090 -3.023", "H -2.016 1.326 -2.132", "H 1.635 1.878 -0.084", "H 1.985 2.821 1.144", "H -0.148 1.947 1.002", "H 0.532 -1.828 -0.519", "H -1.059 -1.879 2.149", "H 0.081 -0.801 1.909"], "saddle 4": ["O 3.860 -1.764 0.220", "Si 2.592 -0.861 -0.290", "O 2.669 -0.740 -1.920", "O 2.803 0.645 0.347", "O 1.170 -1.459 0.196", "Hf -0.788 -1.607 0.487", "O -1.112 -3.515 0.794", "O -0.760 -0.693 2.290", "O -2.955 -1.088 0.444", "O 1.617 2.572 -1.158", "P 0.204 1.974 -1.604", "O 0.422 0.715 -2.431", "O -0.483 1.493 -0.225", "O -0.599 3.060 -2.227", "O -3.192 1.484 0.215", "O 0.849 1.391 2.041", "O -0.999 -1.265 -1.682", "H 3.915 -2.690 -0.060", "H 1.909 -0.225 -2.290", "H 2.221 0.891 1.111", "H -0.487 -4.247 0.695", "H -1.544 -0.617 2.852", "H -3.517 -1.522 -0.218", "H 2.190 1.923 -0.670", "H 0.044 1.611 0.621", "H -3.148 -0.092 0.388", "H -2.229 1.639 0.069", "H -3.412 1.959 1.031", "H 0.262 0.635 2.328", "H 0.838 2.058 2.744", "H -0.448 -0.479 -2.047", "H -1.892 -1.186 -2.053"], "intermediate 3": ["O 3.908 -2.284 -0.261", "Si 2.750 -1.166 -0.556", "O 2.592 -0.961 -2.171", "O 3.213 0.334 0.002", "O 1.399 -1.652 0.161", "Hf -0.542 -1.374 0.638", "O -1.138 -3.188 0.943", "O -0.337 -0.724 2.548", "O -2.624 -0.554 0.533", "O 1.646 2.375 -0.890", "P 0.248 1.711 -1.253", "O 0.409 0.676 -2.339", "O -0.126 0.858 0.082", "O -0.759 2.796 -1.436", "O -3.114 1.863 -0.358", "O -0.383 1.946 2.365", "O -0.935 -1.452 -1.601", "H 4.805 -2.128 -0.593", "H 1.842 -0.363 -2.413", "H 3.304 0.450 0.961", "H -1.436 -4.095 1.044", "H -0.637 -1.243 3.308", "H -2.808 0.375 0.176", "H 2.321 1.710 -0.584", "H -0.245 1.432 0.932", "H -3.183 -0.673 1.317", "H -2.313 2.255 -0.790", "H -3.808 1.883 -1.034", "H -0.430 1.012 2.703", "H -1.262 2.327 2.520", "H -1.863 -1.463 -1.887", "H -0.494 -0.681 -2.067"], "saddle 5": ["O 3.941 -2.214 -0.246", "Si 2.758 -1.115 -0.521", "O 2.583 -0.900 -2.132", "O 3.196 0.389 0.045", "O 1.424 -1.637 0.204", "Hf -0.528 -1.334 0.635", "O -1.162 -3.148 0.909", "O -0.325 -0.713 2.578", "O -2.620 -0.553 0.570", "O 1.562 2.397 -0.869", "P 0.174 1.680 -1.210", "O 0.370 0.685 -2.338", "O -0.156 0.835 0.104", "O -0.855 2.750 -1.407", "O -3.136 1.906 -0.175", "O -0.161 1.828 2.293", "O -0.860 -1.492 -1.611", "H 4.833 -2.034 -0.578", "H 1.821 -0.313 -2.370", "H 3.282 0.503 1.004", "H -1.547 -4.027 0.954", "H -0.785 -1.162 3.302", "H -2.836 0.384 0.254", "H 2.252 1.757 -0.554", "H -0.169 1.463 1.142", "H -3.341 -1.135 0.282", "H -2.349 2.264 -0.664", "H -3.880 1.978 -0.792", "H -0.262 0.893 2.682", "H -0.984 2.307 2.486", "H -1.782 -1.552 -1.908", "H -0.456 -0.692 -2.070"], "intermediate 4": ["O -3.668 -0.620 -0.730", "Si -2.803 -1.370 0.445", "O -2.930 -0.617 1.897", "O -3.573 -2.817 0.586", "O -1.253 -1.516 0.012", "Hf 0.598 -0.831 -0.337", "O 1.264 -2.219 -1.666", "O 2.604 0.139 -0.610", "O -0.051 -0.074 -2.366", "O -0.165 1.277 -0.079", "P -0.011 1.341 1.468", "O 0.928 2.562 1.857", "O -1.286 1.504 2.236", "O 0.743 0.002 1.699", "O 1.473 -2.376 1.073", "O -2.192 1.442 -1.774", "O 3.273 2.465 0.538", "H -3.237 0.158 -1.157", "H 4.059 2.420 1.108", "H -2.345 0.170 2.059", "H 1.848 -2.961 -1.463", "H 3.141 -0.028 -1.400", "H -0.878 0.472 -2.400", "H 1.691 -2.054 1.963", "H 2.139 -3.038 0.827", "H -3.338 -3.379 1.338", "H -1.558 1.641 -1.039", "H 2.888 1.009 -0.219", "H -0.122 -0.767 -3.043", "H -2.480 2.291 -2.142", "H 1.807 2.566 1.389", "H 3.435 3.207 -0.068"], "saddle 6": ["O -4.162 -1.458 -0.873", "Si -2.812 -0.970 -0.088", "O -3.063 0.492 0.600", "O -2.603 -2.021 1.180", "O -1.505 -0.957 -1.032", "Hf 0.438 -0.442 -1.129", "O 0.857 -0.718 -3.058", "O -0.259 1.583 -1.733", "O 2.308 0.727 -0.908", "O -0.495 0.911 1.253", "P 0.352 -0.136 1.981", "O 1.398 0.393 2.919", "O -0.605 -1.086 2.848", "O 0.953 -1.020 0.838", "O 1.064 -2.622 -1.175", "O 0.237 3.235 0.231", "O 3.187 1.660 1.354", "H -4.371 -1.059 -1.731", "H -2.202 0.850 0.940", "H -2.417 -2.951 0.980", "H 1.402 -1.401 -3.470", "H -0.051 2.318 -1.070", "H 2.570 1.338 -1.614", "H 0.039 2.435 0.790", "H 0.820 -3.193 -1.922", "H -1.348 -1.481 2.326", "H 0.936 -3.136 -0.360", "H -1.201 1.661 -1.955", "H 2.672 1.092 -0.032", "H 1.188 3.392 0.338", "H 2.593 1.215 2.019", "H 4.082 1.348 1.554"]}, "run_times": ["search by a learned potential (OrbMol-v2) plus a model of solvation (32 atoms): 685 s on 32 vCPUs (Intel Xeon).", "convergence of saddles, with the descents to their ends, by B3LYP-D4 in C-PCM water, in PySCF, 10 runs (32 atoms): 842 to 1,899 s each on 16 vCPUs (AMD EPYC, Intel Xeon).", "relaxation of the lowest candidates by B3LYP-D4 in C-PCM water, in PySCF, 10 runs (32 atoms): 409 to 1,226 s each on 16 vCPUs (AMD EPYC).", "search by a learned potential (OrbMol-v2) plus a model of solvation, 6 runs (14 to 32 atoms): 138 to 2,904 s each on 16 vCPUs (AMD EPYC, Intel Xeon).", "vibrations by B3LYP-D4 in C-PCM water, in PySCF, 15 runs (32 atoms): 1,249 to 2,482 s each on 32 vCPUs (AMD EPYC, Intel Xeon).", "def2-TZVPD single points in PySCF, in four functionals in SMD water, and in ωB97M-V also in C-PCM and a vacuum, 20 runs (32 atoms): 1,138 to 2,379 s each on 8 vCPUs (AMD EPYC, Intel Xeon).", "relaxation of the lowest candidates by B3LYP-D4 in C-PCM water, in PySCF, 2 runs (14 to 15 atoms): 258 to 341 s each on 8 vCPUs (AMD EPYC, Intel Xeon).", "vibrations by B3LYP-D4 in C-PCM water, in PySCF, 4 runs (14 to 17 atoms): 200 to 235 s each on 16 vCPUs (AMD EPYC).", "relaxation of the lowest candidates by B3LYP-D4 in C-PCM water, in PySCF, 4 runs (8 to 17 atoms): 57 to 276 s each on 4 vCPUs (AMD EPYC, Intel Xeon).", "def2-TZVPD single points in PySCF, in four functionals in SMD water, and in ωB97M-V also in C-PCM and a vacuum, 6 runs (8 to 17 atoms): 118 to 438 s each on 4 vCPUs (AMD EPYC, Intel Xeon).", "search by a learned potential (OrbMol-v2) plus a model of solvation, 2 runs (8 to 9 atoms): 161 to 208 s each on 4 vCPUs (AMD EPYC).", "vibrations by B3LYP-D4 in C-PCM water, in PySCF, 2 runs (8 to 9 atoms): 62 to 79 s each on 4 vCPUs (AMD EPYC)."]}